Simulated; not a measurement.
{"formula": "Zr2NbGa", "space_group": "P4/mmm", "property": "Bader charges", "method": {"name": "r²SCAN, with Bader's analysis of the density", "program": "our DFT code", "known_error": "In our tests on over 100 crystals, our DFT code's and VASP's mean charges of an element differed by 0.01 e in the median, and by about 0.3 e at most, in perchlorates, where our DFT code's match a calculation with all the electrons."}, "notes": ["A Bader charge is not an oxidation state: in a salt it's usually smaller, and in an alloy it also counts how the atoms share the space.", "Our own script averages the atoms' charges, and gives any maximum of the density on a bond between two like atoms of a non-metal or metalloid to those atoms.", "Electrons between the atoms, as in an electride, count as an atom's unless the density has a maximum there."], "structure": {"cell": {"a": 3.502, "c": 6.385}, "sites": [["Zr", "2g", 0, 0, 0.2522], ["Nb", "1c", 0.5, 0.5, 0], ["Ga", "1d", 0.5, 0.5, 0.5]], "relaxed_in": "r²SCAN", "starting_structure": "a calculated one from the Alexandria database"}, "values": {"mean_charges_e": {"Zr": 0.91, "Nb": -0.63, "Ga": -1.2}, "mean_basin_volumes_Å3": {"Zr": 16.9, "Nb": 22.4, "Ga": 22.1}}, "ground_state": {"method": "r²SCAN", "program": "our DFT code", "energy_above_hull_meV_per_atom": 106, "magnetic_order": "none"}, "run_times": {"this_property": ["Our DFT code, r²SCAN single point with Bader charges (4 atoms, 2,700 k-points): 18 s on 4 vCPUs (AMD EPYC)."]}}